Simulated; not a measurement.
{"formula": "Ag2W2O7", "space_group": "P-1", "property": "point defect", "of": {"defect": "Nb on W's site", "site": ["W", "2i", 0.2254, 0.7906, 0.046]}, "method": {"name": "HSE06 supercell at one k-point, with the atoms held where r²SCAN left them after a search in PBEsol, and corrected for its size", "program": "VASP 6.6.1, with our DFT code for the band gap and the permittivities, and pydefect 0.10.1 for the correction", "known_error": "Only two deep acceptors' levels were checked, which were 0.06 and 0.13 eV deeper than measured; it binds localised holes less deeply than our study in r²SCAN, by up to 2 eV in the widest gaps."}, "notes": ["Charges from +1 to −1 were calculated, in a supercell of 88 atoms whose images lie 10.1 Å apart. There, at one mean-value k-point, away from Γ, VASP relaxed eleven defect structures with PBEsol, and then, with r²SCAN, the best at each charge that the defect held. A relaxation stops, often at its first step in the second functional, once it is predicted to gain under 4 meV more in the first or 8 meV in the second, and that gain is counted. One that runs out of steps may have up to 50 meV left. The size correction (after Kumagai and Oba) uses a static permittivity of 10 to 21 by axis. Of two sites it is on the one that is lowest at a charge of −1, by 0.02 eV in PBEsol. Its other charges were started only there, and on another site its levels may differ.", "Where Nb has a partly filled d or f shell, its levels are less sure, since its structures and spins come from semilocal functionals, and a hybrid too can misplace such a shell.", "Only the nearest neighbours are listed, so longer bonds may be left out.", "In such a compound of W, HSE06's gap may be too wide as well as too narrow, and the levels' depths err with it.", "The remaining notes are on the crystal's structure and ground state.", "r²SCAN puts Cu's and Ag's filled d levels too high, so such a compound's gap is typically 0.8 to 1.5 eV too narrow, and can close."], "caution": "Some of these results are doubtful; see the notes after them.", "values": {"host_band_gap_eV": 2.86, "stable_charges": [0, -1], "further_charges_may_be_stable": true, "transition_levels": [{"charges": "0/-1", "above_valence_band_eV": null, "below_conduction_band_eV": null}]}, "structure": {"cell": {"a": 6.014, "b": 7.084, "c": 7.605, "alpha": 72.55, "beta": 85.53, "gamma": 76.52}, "sites": [["Ag", "2i", 0.2212, 0.2132, 0.2452], ["Ag", "2i", 0.2237, 0.835, 0.539], ["W", "2i", 0.2321, 0.2465, 0.7239], ["W", "2i", 0.2254, 0.7906, 0.046], ["O", "2i", 0.0733, 0.7865, 0.2954], ["O", "2i", 0.1075, 0.1426, 1.0018], ["O", "2i", 0.1654, 0.5052, 0.6983], ["O", "2i", 0.2771, 0.5361, 0.0686], ["O", "2i", 0.2987, 0.9016, 0.8046], ["O", "2i", 0.3424, 0.2271, 0.5051], ["O", "2i", 0.482, 0.816, 0.1536]], "relaxed_in": "r²SCAN", "starting_structure": "a measured one from the Crystallography Open Database"}, "ground_state": {"method": "r²SCAN", "program": "our DFT code", "energy_above_hull_meV_per_atom": 0, "magnetic_order": "none"}, "notes_on_the_results": {"notes": ["VASP then ran HSE06 on two of the defect's structures and on the perfect cell, with the atoms held. Those are the states that were stable in r²SCAN or might become so, with any other spin that lay lowest in PBEsol but that neither of the two could hold, and the hybrid hasn't tested any other charge. The valence-band top is the perfect cell's highest level, moved by r²SCAN's step from its k-point to the true top, and the gap of 2.9 eV is HSE06's by our DFT code. These values leave out spin–orbit coupling, which narrows the ground state's gap by 0.03 eV.", "A carrier is widely spread in the hybrid. In so small a cell its exchange with itself and the size correction then make its level too deep, so that isn't settled. In our tests such acceptors came out 0.15 to 0.35 eV deeper than measured.", "As the Fermi level rises through the gap, the defect's charge goes from 0 to −1. (0/−1) isn't settled, and came out 0.34 eV above the valence-band top and 2.52 eV below the conduction-band bottom. No positive state was found to be stable in the gap (but no starting structure put a second hole into the first one's distortion).", "Counting from the valence-band top, the study from r²SCAN's energies, in the same gap, has (0/−1) at 0.58 eV. That study's energy at a charge of 0 isn't plain r²SCAN's, whose self-interaction tends to spread a carrier. The trapped hole's energy is taken from its orbital, as calculated in the same structure without that carrier.", "At a charge of −1, it has 5 O at 1.77 to 2.15 Å, where W had 5 O at 1.71 to 2.04 Å. At a charge of 0, with one unpaired electron and 32% of the atoms' spin on one Ag, it has 5 O at 1.76 to 2.13 Å, where W had 5 O at 1.71 to 2.04 Å.", "At a charge of 0 a carrier has a wide orbital, which in so small a cell gains up to 0.11 eV too much by exchange with itself, so it may be bound that much less. With self-interaction taken out, the study in r²SCAN traps a hole 0.58 eV from the valence-band top, at a charge of 0. Methods can differ by half an eV or more on such a carrier, even on one structure.", "The remaining notes are on the crystal's structure and ground state.", "The crystal's relaxation moved far from the starting structure."]}, "run_times": {"this_property": ["Our DFT code, r²SCAN single point (22 atoms, 36 k-points): 13 s on 4 vCPUs (Intel Xeon 6975P-C).", "Our DFT code, HSE06 single point with band energies (22 atoms, 36 k-points, bands at 1 k-point): 2.8 min on 16 vCPUs (AMD EPYC).", "Our DFT code, r²SCAN single point with band energies (22 atoms, 72 k-points, bands at 4 k-points): 19 s on 4 vCPUs (AMD EPYC 9R45).", "Our DFT code, r²SCAN DFPT Γ-point phonons, permittivity and Born charges with their ground state (22 atoms, 60 k-points, further k-points of its own for the field's response): 10 s on one H100 GPU.", "pydefect, finite-size charge corrections, 23 runs: 2 to 6 s each on 4 vCPUs (AMD EPYC), summing to 75 s.", "Its runs, timed or not, include those on the perfect crystal, and the semilocal search for the defect's structures."]}}